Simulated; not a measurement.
{"formula": "C10H12S4", "space_group": "P-1", "property": "spin–orbit splittings at the band edges", "method": {"name": "r²SCAN with spin–orbit coupling", "program": "dft", "known_error": "In our tests on 11 semiconductors with no atom heavier than tellurium, r²SCAN's split-off energies were typically 5% under the measured ones (in Carrier and Wei, arXiv:cond-mat/0403409), while its gaps are usually too narrow, and its spin splittings have had only one test against measurement (Sakano et al., arXiv:1205.3005)."}, "notes": ["The bands, and so the gap, were made self-consistent with spin–orbit coupling, with no atom moved.", "The crystal has an inversion, which with time reversal keeps every level twofold, so no band's spins are split.", "Coordinates of k are in the reciprocal axes of the conventional cell."], "caution": "The crystal's structure or ground state is in some doubt; see the notes after the results.", "structure": {"cell": {"a": 5.945, "b": 6.604, "c": 7.619, "alpha": 106.43, "beta": 102.83, "gamma": 97.73}, "sites": [["C", "2i", 0.0064, 0.0695, 0.2575], ["C", "2i", 0.0444, 0.1428, 0.7671], ["C", "2i", 0.1569, 0.7988, 0.8098], ["C", "2i", 0.2726, 0.2984, 0.8735], ["C", "2i", 0.3935, 0.9908, 0.4401], ["H", "2i", 0.1126, 0.749, 0.9255], ["H", "2i", 0.1489, 0.6537, 0.6935], ["H", "2i", 0.2541, 0.4189, 0.9992], ["H", "2i", 0.3385, 0.8901, 0.8604], ["H", "2i", 0.3345, 0.3847, 0.7844], ["H", "2i", 0.4085, 0.2158, 0.9213], ["S", "2i", 0.1862, 0.7462, 0.3299], ["S", "2i", 0.2972, 0.2095, 0.3818]], "relaxed_in": "r²SCAN+rVV10", "starting_structure": "a measured one from the Crystallography Open Database"}, "values": {"r²SCAN_gap_without_the_coupling_eV": 1.61, "r²SCAN_gap_with_the_coupling_eV": 1.61, "valence_top_at": "near k = (0, 0.46, −0.38)", "conduction_bottom_at": "Γ", "valence_spin_splitting_meV": 0, "valence_spin_splitting_coefficient_α_eV_Å": 0, "conduction_spin_splitting_meV": 0, "conduction_spin_splitting_coefficient_α_eV_Å": 0}, "ground_state": {"method": "r²SCAN+rVV10", "program": "dft", "energy_above_hull_meV_per_atom": 149, "magnetic_order": "none"}, "notes_on_the_results": {"notes": ["Without the coupling, neither edge is a threefold level that lies clear of the other bands, so no split-off energy is given.", "The remaining notes are on the crystal's structure and ground state.", "Its volume ends 5% smaller than in the measured structure from which it began. The calculation leaves out thermal and zero-point expansion.", "In our tests on crystals of molecules, so narrow a gap in r²SCAN+rVV10 was typically 25 to 40% narrower than HSE06's, which may itself be too narrow."]}, "run_times": {"this_property": ["r²SCAN single point, 2 runs (26 atoms): 5 s (45 k-points) and 11 s (175 k-points) on 16 vCPUs (AMD EPYC).", "r²SCAN single point with band energies, 3 runs (26 atoms, 45 k-points): from 4 s (bands at 15 k-points) to 11 s (bands at 180 k-points) on 16 vCPUs (AMD EPYC), summing to 22 s.", "r²SCAN+SOC single point with band energies (26 atoms, 45 k-points, with a search for the band edges over many further k-points): 11 s on 16 vCPUs (AMD EPYC).", "Together these used 13 vCPU-minutes."]}}